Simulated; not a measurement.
{"material": "amorphous Ni₅₈Zr₃₅Si₇", "nominal_atomic_percent": {"Ni": 58.0, "Si": 7.0, "Zr": 35.0}, "how_its_cells_were_made": "The learned potential PET-MAD-S 1.6 cooled 6 melts of about 100 atoms (starting temperature 2100 to 2400 K) at 23 to 26 K/ps, with its pressure corrected to DFT's, to 45% of their starting temperature, and then to 300 K in a few ps. VASP, in r²SCAN at one k-point, without spin, then relaxed each glass's atoms and volume at 0 K. So fast a quench leaves more disorder than a real glass has, and the composition may really crystallise or unmix.", "cell": "Number 3 of 6. One cell's values scatter about the glass's.", "atoms_in_the_cell": {"Ni": 58, "Si": 7, "Zr": 35}, "structure": {"method": "A learned potential's quench, relaxed in r²SCAN by VASP.", "cubic_cell_side_angstrom": 11.368, "positions_angstrom": {"Ni": [[8.34, 5.02, 7.36], [8.35, 1.13, 7.48], [9.98, 9.54, 9.81], [2.42, 0.46, 6.7], [6.47, 10.8, 1.55], [6.14, 3.42, 11.28], [9.07, 6.92, 9.7], [6.97, 10.58, 3.96], [5.22, 8.71, 0.38], [1.19, 2.33, 0.3], [0.94, 4.57, 8.09], [8.37, 10.84, 11.28], [0.83, 0.98, 4.5], [4.54, 5.84, 2.98], [4.67, 11.19, 3.31], [7.52, 8.62, 1.89], [0.09, 1.03, 6.9], [6.05, 3.86, 2.58], [5.11, 1.57, 1.5], [3.31, 4.26, 8.26], [9.78, 10.6, 7.31], [8.82, 11.09, 2.36], [3.89, 3.32, 3.59], [6.68, 6.38, 6.32], [8.14, 4.44, 1.65], [1.14, 11.18, 10.48], [10.73, 11.01, 0.58], [8.74, 6.55, 0.66], [3.29, 9.49, 7.19], [6.71, 8.51, 5.33], [4.39, 5.07, 10.3], [3.48, 0.22, 8.86], [7.72, 10.61, 8.84], [3.85, 2.27, 7.37], [6.67, 6.64, 3.8], [7.51, 1.8, 9.68], [10.77, 3.17, 4.74], [1.32, 3.18, 3.19], [0.78, 7.17, 1.64], [4.82, 6.12, 7.84], [11.05, 3.52, 9.87], [10.23, 3.4, 0.67], [2.6, 5.6, 6.41], [5.08, 10.27, 5.48], [2.72, 7.91, 3.29], [11.33, 10.35, 5.46], [8.95, 6.9, 2.94], [11.14, 10.49, 3.09], [0.9, 8.51, 10.63], [4.02, 1.32, 5.15], [4.12, 2.5, 9.92], [7.5, 10.5, 6.35], [10.92, 8.29, 6.53], [8.79, 2.61, 3.14], [1.23, 4.62, 1.25], [4.03, 10.69, 1.09], [2.05, 4.48, 10.35], [8.95, 6.86, 5.33]], "Si": [[1.77, 7.83, 6.18], [10.25, 5.4, 8.52], [7.36, 2.87, 6.44], [11.02, 7.74, 8.78], [3.01, 0.93, 11.21], [6.96, 6.42, 8.73], [4.89, 7.23, 10.0]], "Zr": [[7.38, 8.62, 10.53], [8.96, 9.23, 4.28], [3.32, 9.5, 10.16], [6.33, 1.7, 3.93], [5.62, 8.94, 7.91], [1.63, 2.09, 8.95], [4.35, 7.35, 5.49], [2.42, 6.78, 8.78], [11.29, 5.98, 10.94], [10.0, 0.85, 9.69], [8.09, 4.6, 4.55], [5.66, 0.7, 7.26], [5.73, 0.23, 10.51], [10.56, 4.96, 2.73], [4.96, 4.18, 5.68], [6.2, 6.05, 0.99], [1.66, 9.75, 1.52], [5.15, 8.73, 2.86], [9.97, 8.73, 1.07], [7.81, 1.82, 1.0], [3.07, 6.84, 0.72], [8.58, 8.29, 7.46], [2.2, 5.51, 3.74], [9.41, 0.85, 5.04], [0.9, 10.12, 8.1], [2.55, 10.15, 4.71], [5.98, 3.78, 8.64], [10.06, 3.02, 7.34], [1.84, 3.01, 5.81], [10.91, 1.54, 2.24], [3.68, 3.72, 1.03], [2.72, 1.21, 2.69], [11.17, 5.68, 5.96], [8.49, 4.32, 10.36], [0.12, 7.97, 3.91]]}}, "density": {"method": "The volume that VASP's r²SCAN gave after the learned potential's quench.", "known_error": "Against 31 measured amorphous metals it was 3% high on average, and its root-mean-square error in a change was 9%.", "g_per_cm3": 7.68}, "resistivity": {"method": "Calculated by the Kubo–Greenwood formula, in r²SCAN without spin, by our plane-wave PAW DFT code, at 500 eV on a shifted 3×3×3 mesh. The formula's delta function is broadened to a half-width of 0.1 eV at 1/e of its height. The conductivity is averaged over the axes. The structure is VASP's relaxed one, with no thermal motion, so the temperature enters only by the Fermi function. Spin–orbit coupling, localisation beyond the cell, and a real sample's impurities, voids and surfaces are left out.", "known_error": "It narrowly missed our bar on 93 measured amorphous metals with under 40% of Mn, Fe and Co. It was about 10% low on average, and the root-mean-square error of the logarithm was 26% (32% among films), against 53% for one constant. By a split made afterwards, the 71 that are based on transition metals give 21% against 28%, with 83% of clearly different pairs in the right order, where our bar is 85%. All ten that measure over 300 µΩ cm came out at 0.4 to 0.7 of that. Only one of the 93 held nitrogen, and none was a boride or phosphide of an early transition metal.", "at_300_k_microohm_cm": 171.0, "at_other_broadenings_microohm_cm": {"0.05 eV": 179.0, "0.2 eV": 170.0, "0.4 eV": 168.0}, "notes_on_the_results": {"cautions": ["Among the checked alloys that were calculated at 100 to 200 µΩ cm, one constant did as well as this method (22%), so a small difference from another such alloy may not be real."]}}, "density_of_states": {"method": "Our sums over the same levels, in r²SCAN without spin, by our plane-wave PAW DFT code, each broadened by exp(−x²/s²) with s = 0.15 eV, and counting both spins.", "known_error": "It wasn't checked against measurements. A measured Sommerfeld coefficient is larger than the bare one, by the electrons' coupling to vibrations and spins.", "at_the_fermi_level_per_ev_and_atom": 0.73}, "run_times": ["r²SCAN ground state and Kubo–Greenwood sums in our DFT code (100 atoms): 255 s on 16 vCPUs (AMD EPYC)."]}